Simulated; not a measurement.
{"film": "amorphous GeS₂", "guest": "Mn", "charge": "0", "method": "Plane-wave PAW DFT in our DFT code, at Γ, in fixed periodic cells with one added atom of the guest. Many starts were proposed by a learned potential, and r²SCAN found every structure here, with a cutoff of 330 eV, coarse grids and a held total spin. Energies are single points at those structures, with a free spin and the program's search for lower electronic states, in r²SCAN, r²SCAN+rVV10 and PBEsol at 570 eV, and in HSE06 and DD-PBE0 at 510 eV. (The cutoffs are smooth, and the program's warnings quote their upper ends, 10% higher.) Another method may prefer another site, spin or path than r²SCAN's. DD-PBE0 is PBE0 with 1/ε∞ of exact exchange, here 0.23. A full shell with a wide gap was tested for a magnetic state only in r²SCAN. There is no spin–orbit coupling, and no thermal or zero-point term. A cell's highest filled and lowest empty Kohn–Sham levels are given where they lie at the guest, shifted for its images, which can put them outside the gap.", "cells": "The film is modelled by 6 periodic cells, with no surface, which were chosen from 10 for a low energy and a wide gap. First a learned NEP potential quenched them from the melt at a median rate of about 0.5 K/ps under 0.3 GPa, and the learned PET-MAD-S 1.6 annealed those. r²SCAN, in an earlier build of our DFT code, then aged each by keeping whichever of over 100 local disturbances lowered it, and r²SCAN+rVV10 relaxed it to zero stress. This record uses 2 of them. ", "check_against_measurements": "This film and charge haven't been checked. In the method's main check, which it missed, singly charged ions' barriers in SiO₂ and As₂Se₃ were about a quarter too low. Six looser comparisons were from 56% too low to 31% too high, and four disputed or doubtful measurements were missed by factors of 2 to 9.", "known_errors": "Cells' barriers scatter by a median 21% of their mean. A missed chain leaves a barrier too high, and a missed site too low. Searched twice as hard from another seed, 11 barriers under 2.8 eV moved by a mean of 7% (37% at worst). Higher ones are usually too high: 11 moved by a mean of 12% (39% at worst), mostly downwards. The RPA, at r²SCAN's structures, differed from 113 full shells' barriers by a mean of 4%, and VASP's r²SCAN from 14 barriers by 1%. In cells four times as large, 9 barriers at charge +1 moved by a mean of 1.4%, and 3 other saddles weren't found again. Real films have rarer and deeper traps, and other defects, than a few small cells do.", "film_alone": {"atoms_in_a_cell": {"Ge": 34, "S": 68}, "density_g_per_cm3": 2.77, "r²SCAN_permittivity_at_Γ_as_a_median_of_three_cells": {"static": 6.29, "optical": 4.33}, "flaws_summed_over_these_cells": {"Ge with 2 bonds": 3, "Ge with 3 bonds": 2}}, "definitions": "A cell's barrier is the highest top on the lowest chain of hops found that takes the guest from its lowest site to a site at least 10 Å away, and counts from the lowest site. The search, in r²SCAN, pulled the guest from the low sites in many directions, ran elastic bands between some of them, converged the saddles that mattered, and relaxed to both sides of each. The other methods were run only at the first site and r²SCAN's one or two highest tops, so they can miss their own highest. It's that atom's own barrier, with no field and no other defect. The charge is the whole cell's, and the barrier has no correction for its images. The film's strain energy is that of its atoms as they stand, with the guest taken away, over the untouched film. Its lasting change compares the last site with the first, each emptied and relaxed. Two of the film's atoms count as bonded up to 0.33 Å over their covalent radii's sum, unless both are Si, Ge, B or P and they share two or more N, O or C neighbours. A bond is listed as broken or made only if their distance also changes by over 0.5 Å, and a metal's contacts with metals, Si or Ge aren't listed.", "this_charge's_mean_energy_over_the_stablest_at_mid-gap_eV": {"r²SCAN": 0.0, "HSE06": 0.0}, "mean_barrier_eV": {"r²SCAN": 1.85, "r²SCAN+rVV10": 1.85, "PBEsol": 1.7, "HSE06": 1.97, "DD-PBE0": 1.96}, "methods_spread_percent_of_r²SCAN's": 15, "methods_agree_on_the_cells'_order": true, "rates": {"about": "log₁₀ of the rate a second of such a move, from each method's mean barrier, with an assumed prefactor of 10¹³ a second, no field, and the film and the charge unchanged. An error of 0.2 eV is 1.5 powers of ten at 400 °C.", "100 °C": {"r²SCAN": -12.0, "r²SCAN+rVV10": -12.0, "PBEsol": -10.0, "HSE06": -13.6, "DD-PBE0": -13.5, "r²SCAN's_slowest_and_fastest_cells": [-15.9, -8.2]}, "400 °C": {"r²SCAN": -0.9, "r²SCAN+rVV10": -0.9, "PBEsol": 0.3, "HSE06": -1.7, "DD-PBE0": -1.7, "r²SCAN's_slowest_and_fastest_cells": [-3.0, 1.3]}}, "by_cell": {"cell 1": {"search": "8 paths that a learned potential proposed, 141 pulls (36 of them drawing together atoms of the film that had lost a bond) and 12 bands met 153 sites and 30 converged saddles, in 9,149 force calls, of which the last 3,749 gained little or nothing.", "barrier_eV": {"r²SCAN": 2.14, "r²SCAN+rVV10": 2.17, "PBEsol": 2.18, "HSE06": 2.36, "DD-PBE0": 2.36}, "r²SCAN": {"lowest_site": {"film's_bonds_changed": {"broken": {"Ge–S": 1}}, "neighbours_Å": "S 2.42, S 2.50, S 2.58, S 2.69, S 2.69", "guest's_Bader_charge_e": 1.25, "cell's_moment_μB": 5.0, "guest's_Hirshfeld_moment_μB": 4.49, "highest_filled_level": {"share_on_the_guest": 0.07}, "film's_strain_energy_eV": 2.21, "atoms_within_3.6_Å_of_the_guest_xyz": "S 1.04 -1.86 1.17; S 1.47 -0.44 -1.98; S -1.79 1.24 1.37; S -2.12 -1.63 -0.24; S 1.44 2.26 0.28; Ge -2.66 -0.80 1.74; Ge 2.57 -2.14 -0.58; Ge -0.59 -3.36 0.30"}, "highest_top": {"distance_from_the_lowest_site_Å": 7.7, "film's_bonds_changed_since_then": {"broken": {"Ge–S": 1, "S–S": 1}, "made": {"Ge–S": 1}}, "neighbours_Å": "S 2.36, S 2.37, S 2.43, S 2.58, Ge 2.75", "guest's_Bader_charge_e": 1.22, "cell's_moment_μB": 5.0, "guest's_Hirshfeld_moment_μB": 4.37, "lowest_empty_level": {"share_on_the_guest": 0.27}, "film's_strain_energy_eV": 4.08, "atoms_within_3.6_Å_of_the_guest_xyz": "S -0.47 2.08 1.01; S -2.10 -0.83 -0.72; S 1.35 -1.77 0.96; S 1.69 -0.28 -1.93; Ge -2.05 1.16 -1.41; Ge 1.99 -2.36 -1.15; S -0.57 1.86 -2.83"}, "hops": [{"top_eV": 1.37, "neighbours_at_the_top_Å": "S 2.40, S 2.41, S 2.42, S 2.56, Ge 3.05", "next_site_eV": 0.82, "neighbours_there_Å": "S 2.31, S 2.35, S 2.42, S 2.47, Ge 2.83", "guest_moves_Å": 3.0, "film's_largest_move_Å": 2.4, "lesser_sites_passed": 1}, {"top_eV": 1.13, "neighbours_at_the_top_Å": "S 2.27, S 2.39, S 2.42, S 2.68, Ge 2.90", "next_site_eV": 0.5, "neighbours_there_Å": "S 2.32, S 2.38, S 2.45, S 2.53", "guest_moves_Å": 1.2, "film's_largest_move_Å": 2.6}, {"top_eV": 2.05, "top_is": "a site with next to no barrier beside it", "neighbours_at_the_top_Å": "S 2.34, S 2.36, S 2.65, S 2.79", "next_site_eV": 1.46, "neighbours_there_Å": "S 2.37, S 2.43, S 2.45, S 2.78", "guest_moves_Å": 3.7, "film's_largest_move_Å": 1.9, "lesser_sites_passed": 4}, {"top_eV": 1.7, "neighbours_at_the_top_Å": "S 2.37, S 2.46, S 2.50, S 2.73", "next_site_eV": 0.79, "neighbours_there_Å": "S 2.31, S 2.48, S 2.48, S 2.54", "guest_moves_Å": 2.0, "film's_largest_move_Å": 1.4, "lesser_sites_passed": 1}, {"top_eV": 1.89, "neighbours_at_the_top_Å": "S 2.27, S 2.28, S 2.50, S 2.52", "next_site_eV": 1.08, "neighbours_there_Å": "S 2.30, S 2.35, S 2.45, S 2.56, Ge 2.84", "guest_moves_Å": 1.1, "film's_largest_move_Å": 2.0, "lesser_sites_passed": 1}, {"top_eV": 2.14, "neighbours_at_the_top_Å": "S 2.36, S 2.37, S 2.43, S 2.58, Ge 2.75", "next_site_eV": 0.7, "neighbours_there_Å": "S 2.33, S 2.35, S 2.60, S 2.78, S 3.01", "guest_moves_Å": 3.6, "film's_largest_move_Å": 1.3, "lesser_sites_passed": 2}], "film's_bonds_changed_at_the_end": {"broken": {"S–S": 1}, "made": {"Ge–S": 1}}, "lasting_change_in_the_film_eV": -0.43}}, "cell 2": {"search": "124 pulls and 2 bands met 87 sites and 17 converged saddles, in 5,740 force calls, of which the last 3,970 gained little or nothing.", "barrier_eV": {"r²SCAN": 1.57, "r²SCAN+rVV10": 1.53, "PBEsol": 1.23, "HSE06": 1.58, "DD-PBE0": 1.57}, "r²SCAN": {"lowest_site": {"film's_bonds_changed": {"broken": {"S–S": 1}, "made": {"Ge–S": 1}}, "neighbours_Å": "S 2.41, S 2.42, S 2.47, S 2.54", "guest's_Bader_charge_e": 1.24, "cell's_moment_μB": 5.0, "guest's_Hirshfeld_moment_μB": 4.49, "film's_strain_energy_eV": 1.59, "atoms_within_3.6_Å_of_the_guest_xyz": "S -1.13 0.39 -2.09; S 1.08 1.60 1.46; S -1.29 -1.17 1.75; S 2.24 -1.17 -0.25; Ge 2.84 1.02 0.34; S 2.47 1.99 -1.64"}, "highest_top": {"distance_from_the_lowest_site_Å": 7.2, "film's_bonds_changed_since_then": {"broken": {"Ge–S": 1}, "made": {"S–S": 1}}, "neighbours_Å": "S 2.27, S 2.42, S 2.57, Ge 2.83, S 2.92", "guest's_Bader_charge_e": 1.21, "cell's_moment_μB": 5.0, "guest's_Hirshfeld_moment_μB": 4.53, "film's_strain_energy_eV": 2.39, "atoms_within_3.6_Å_of_the_guest_xyz": "S 0.42 -2.11 0.73; S 0.91 2.16 0.60; S -1.94 1.33 -1.03; Ge -1.29 2.34 0.94; S -1.89 0.53 2.16; Ge -3.20 0.05 0.41"}, "hops": [{"top_eV": 0.87, "neighbours_at_the_top_Å": "S 2.32, S 2.41, S 2.41", "next_site_eV": 0.6, "neighbours_there_Å": "S 2.36, S 2.42, S 2.52, S 2.52", "guest_moves_Å": 3.4, "film's_largest_move_Å": 1.1, "lesser_sites_passed": 1}, {"top_eV": 0.78, "neighbours_at_the_top_Å": "S 2.30, S 2.39, S 2.46", "next_site_eV": 0.19, "neighbours_there_Å": "S 2.36, S 2.49, S 2.61, S 2.62, S 2.86", "guest_moves_Å": 2.2, "film's_largest_move_Å": 1.1, "lesser_sites_passed": 1}, {"top_eV": 1.49, "neighbours_at_the_top_Å": "S 2.40, S 2.58, S 2.67, S 2.71, S 2.79, S 2.97", "next_site_eV": 1.19, "neighbours_there_Å": "S 2.37, S 2.47, S 2.55, S 2.57, Ge 2.60", "guest_moves_Å": 1.0, "film's_largest_move_Å": 1.8, "lesser_sites_passed": 2}, {"top_eV": 1.57, "neighbours_at_the_top_Å": "S 2.27, S 2.42, S 2.57, Ge 2.83, S 2.92", "next_site_eV": 0.38, "neighbours_there_Å": "S 2.37, S 2.38, S 2.40, S 2.46, Ge 2.91", "guest_moves_Å": 4.6, "film's_largest_move_Å": 0.5, "lesser_sites_passed": 1}, {"top_eV": 0.78, "neighbours_at_the_top_Å": "S 2.36, S 2.43, S 2.49, S 2.91", "next_site_eV": 0.71, "neighbours_there_Å": "S 2.40, S 2.47, S 2.54, S 2.57", "guest_moves_Å": 1.7, "film's_largest_move_Å": 0.4}], "film's_bonds_changed_at_the_end": {"broken": {"Ge–S": 1}, "made": {"S–S": 1}}, "lasting_change_in_the_film_eV": -0.5}}}, "doubts": ["Some of these results are doubtful; see the notes after them."], "notes_on_the_results": {"doubts": ["At the lowest site in cell 1, the guest binds to or undoes a flaw of the cell's own (Ge with 2 bonds), which may hold some of the charge, and may be rarer in a real film.", "At the lowest site in cell 2, the guest binds to or undoes a flaw of the cell's own (Ge with 3 bonds), which may hold some of the charge, and may be rarer in a real film."]}, "run_times": ["further relaxations at one charge, in r²SCAN at the searches' cutoff, in our DFT code, 2 runs (103 atoms): 176 to 206 s each on one H100.", "a stretch of the search for hops, in r²SCAN at the searches' cutoff, in our DFT code, 3 runs (103 atoms): 1,026 to 1,289 s each on one H100.", "searches for saddles and their ends with a learned potential, and not DFT, 2 runs (103 atoms): 455 to 507 s each on one shared H100.", "saddles from proposed paths, in r²SCAN at the searches' cutoff, in our DFT code (103 atoms): 381 s on one H100.", "single points in r²SCAN, with the search for lower states, in our DFT code, 8 runs (102 to 103 atoms): 87 to 2,458 s each on 8 vCPUs (AMD EPYC 9755).", "single points in r²SCAN, then r²SCAN+rVV10, then PBEsol, with the search for lower states, in our DFT code, 6 runs (103 atoms): 445 to 918 s each on 8 vCPUs (AMD EPYC 9755).", "single points in HSE06, then DD-PBE0, with the search for lower states, in our DFT code, 6 runs (103 atoms): 36 to 51 s each on one H100.", "relaxations of the film with the guest taken out, in r²SCAN at the searches' cutoff, in our DFT code, 2 runs (102 atoms): 454 to 587 s each on 4 vCPUs (AMD EPYC 9755)."]}